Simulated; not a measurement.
{"formula": "Bi3Te2Cl10", "space_group": "P-1", "property": "orbital make-up of the electronic states", "method": {"name": "r²SCAN+rVV10, with Löwdin's projections of the states", "program": "our DFT code", "known_error": "In our tests on 61 crystals, our DFT code and VASP agreed within 0.05 eV on a centre and 1 point on a share nine times in ten, but another choice of orbitals often changes a share by 10 to 60% of itself, and typically moves a centre by 0.1 eV, or by 0.3 for an early metal's d and 0.7 for a metal's p."}, "notes": ["Our DFT code projects the states on free atoms' orbitals, made orthogonal by Löwdin's method, and our own script averages over energy, so counts and shares are approximate.", "A shell's centre is the mean energy of the middle 80% of its filled states, over all its element's atoms, and its marks are the means around their 10% and 90% points. Its count includes its share of the bonds, so a formally empty shell has one too.", "Energies are from the valence-band top, and states are counted down to −17 eV. A shell may have gaps between its marks, so its centre is a mean and needn't be a level. Weight in a distant band can pull a mark far out, and the centre too.", "The shares of the highest filled and the lowest empty state are means over any states that are degenerate with them. Those within 0.3 eV can differ, since a flatter band nearby can outweigh that state.", "The rest of the states lies in shells that aren't named, such as most elements' outer s, or in no orbital, as between the atoms.", "These states are calculated without spin–orbit coupling, which would split Bi 6p and Te 5p."], "caution": "The crystal's structure or ground state is in some doubt; see the notes after the results.", "structure": {"cell": {"a": 7.193, "b": 8.71, "c": 13.949, "alpha": 88.36, "beta": 82.71, "gamma": 88.67}, "sites": [["Bi", "2i", 0.0561, 0.017, 0.1669], ["Bi", "2i", 0.0872, 0.488, 0.7462], ["Bi", "2i", 0.4201, 0.7386, 0.9754], ["Te", "2i", 0.3128, 0.8742, 0.4598], ["Te", "2i", 0.4119, 0.1688, 0.4266], ["Cl", "2i", 0.0333, 0.1069, 0.3461], ["Cl", "2i", 0.0835, 0.6777, 0.0575], ["Cl", "2i", 0.1749, 0.5369, 0.3515], ["Cl", "2i", 0.1884, 0.2023, 0.7254], ["Cl", "2i", 0.2202, 0.2931, 0.1476], ["Cl", "2i", 0.2598, 0.0399, 0.9745], ["Cl", "2i", 0.2859, 0.7828, 0.8029], ["Cl", "2i", 0.3204, 0.5333, 0.5952], ["Cl", "2i", 0.3627, 0.882, 0.1943], ["Cl", "2i", 0.4085, 0.455, 0.8975]], "relaxed_in": "r²SCAN+rVV10", "starting_structure": "a calculated one from the Materials Project"}, "values": {"filled_shells": {"Bi 6s": {"electrons_per_atom": 2.0, "centre_eV": -9.64, "lower_mark_eV": -13.7, "upper_mark_eV": -3.1}, "Bi 6p": {"electrons_per_atom": 1.8, "centre_eV": null, "lower_mark_eV": null, "upper_mark_eV": -2.5}, "Te 5s": {"electrons_per_atom": 1.9, "centre_eV": -10.48, "lower_mark_eV": -13.1, "upper_mark_eV": -5.9}, "Te 5p": {"electrons_per_atom": 3.7, "centre_eV": -2.22, "lower_mark_eV": null, "upper_mark_eV": -0.2}, "Cl 3p": {"electrons_per_atom": 5.5, "centre_eV": -2.29, "lower_mark_eV": -4.2, "upper_mark_eV": -1.2}}, "shares_within_0.3_eV_of_the_valence_band_top_percent": {"Te 5p": 77, "Cl 3p": 20, "Bi 6p": 1, "the rest": 2}, "shares_within_0.3_eV_of_the_conduction_band_bottom_percent": {"Te 5p": 93, "Cl 3p": 4, "Bi 6p": 2, "the rest": 1}, "shares_of_the_highest_filled_state_percent": {"Te 5p": 73, "Cl 3p": 24, "Bi 6p": 1, "the rest": 2}, "shares_of_the_lowest_empty_state_percent": {"Te 5p": 92, "Cl 3p": 4, "Bi 6p": 3, "the rest": 2}}, "ground_state": {"method": "r²SCAN+rVV10", "program": "our DFT code", "energy_above_hull_meV_per_atom": 13, "magnetic_order": "none"}, "notes_on_the_results": {"notes": ["Part of Bi 6p lies far down, among the s bands, which pull its lower mark down to −14.8 eV, and can pull its centre too, which comes out at −5.16 eV, so neither is given as a value.", "Part of Te 5p lies far down, among the s bands, which pull its lower mark down to −6.3 eV, so that isn't given as a value.", "The remaining notes are on the crystal's structure and ground state.", "Learned potentials relaxed some other structures of this formula and put them higher, and DFT didn't calculate them, so one may still be lower.", "Spin–orbit coupling narrows the gap in r²SCAN+rVV10 little, if at all. In our tests on such compounds of Pb, Bi or Po, that gap was typically 20 to 30% narrower than HSE06's, which may itself be too wide."]}, "run_times": {"this_property": ["Our DFT code, r²SCAN+rVV10 single point with density of states (30 atoms, 36 k-points, 224-point k-mesh for the density of states): 2.4 min on 16 vCPUs (AMD EPYC)."]}}